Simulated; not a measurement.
{"formula": "LaY(AsO4)2", "space_group": "I-4", "property": "refractive index and optical absorption", "method": {"name": "r²SCAN by independent particles, moved to HSE06's gap, without excitons, local fields, phonons or spin–orbit coupling", "program": "dft", "known_error": "In our tests on 54 crystals with direct gaps over 1.2 eV, it missed the refractive index measured below the gap by 3% on average, while Abbe numbers were about a quarter too high, and absorption near the edge was often only half the measured."}, "notes": ["r²SCAN misplaces the f levels of La, so the transitions from or to them are unreliable.", "The onsets share the error of HSE06's gap. In our tests on 19 crystals other than halides to which it gave over 6 eV, HSE06 missed the measured gap, mostly an edge of absorption, by 0.65 eV on average, and was usually too narrow.", "The remaining notes are on the crystal's structure and ground state.", "The gap in r²SCAN is typically 20 to 30% too narrow, by our tests."], "values": {"refractive_index_at_long_wavelengths": 1.87, "electronic_permittivity": 3.5, "refractive_index_at_589_nm": 1.9, "refractive_index_at_589_nm_by_polarisation": {"across c": 1.9, "along c": 1.88}, "birefringence_at_long_wavelengths": 0.023, "birefringence_at_589_nm": 0.024, "abbe_number": 54, "onset_of_direct_absorption_at_1_per_μm_eV": 6.17, "onset_above_band_gap_eV": 0.05, "onset_of_direct_absorption_at_10_per_μm_eV": 6.62, "direct_absorption_at_589_nm_per_μm": 0, "efficiency_of_an_ideal_solar_cell_0.5_μm_thick_by_direct_absorption_percent": 0.0}, "structure": {"cell": {"a": 5.094, "c": 11.561}, "sites": [["La", "2a", 0, 0, 0], ["Y", "2c", 0, 0.5, 0.25], ["As", "2b", 0, 0, 0.5], ["As", "2d", 0, 0.5, 0.75], ["O", "8g", 0.129, 0.2477, 0.4199], ["O", "8g", 0.147, 0.7465, 0.8245]], "relaxed_in": "r²SCAN", "starting_structure": "a calculated one from the Alexandria database"}, "ground_state": {"method": "r²SCAN", "program": "dft", "energy_above_hull_meV_per_atom": 24, "magnetic_order": "none"}, "notes_on_the_results": {"notes": ["Every transition is moved up by 1.24 eV, which makes the least direct gap 6.12 eV, as in HSE06. That is also its band gap.", "The transition across r²SCAN's least direct gap, at Γ, is allowed: its Kane energy 2|p|²/m is 1.95 eV, as a mean over polarisations (2.9 across c and 0.00 along c). That is summed over the 2 transitions within about 0.03 eV of the lowest.", "Some polarisation reaches 1 per μm at 6.15 eV, and at 6.38 eV all of them do, a spread of 0.23 eV. By axis, it is first reached at 6.15 eV across c and 6.38 eV along c.", "Up to 13 eV, the mean ε₂, smoothed, has a peak of 5.2 at 10.6 eV."]}, "run_times": {"this_property": ["HSE06 single point with band energies (12 atoms, 32 k-points, bands at 5 k-points): 19 s on 16 vCPUs (AMD EPYC).", "r²SCAN single point with independent-particle optics, 2 runs (12 atoms, 128 k-points): 20 s (1 k-point for the optics, 40 empty bands) and 3.0 min (51 empty bands) on 4 vCPUs (AMD EPYC).", "Together these used 18 vCPU-minutes."]}}